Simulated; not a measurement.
{"material": "amorphous C₅₁H₂₉Si₁₅O₅ at 2.197 g/cm³", "family": "covalent amorphous films", "design": {"base": "C", "second": "Si", "second_percent": 15, "third": "H", "third_percent": 29, "fourth": "O", "fourth_percent": 5, "packing": 87}, "nominal_atomic_percent": {"C": 51.0, "H": 29.0, "O": 5.0, "Si": 15.0}, "method": "One cell of this glass, which learned potentials quenched from the melt and DFT then relaxed. One cell's values scatter about the glass's. Springs hindered gas molecules from forming while it was hot, and O from bonding to C or H. The density is an input. So fast a quench leaves far more dangling bonds than a real film has, and the composition may really crystallise or unmix. VASP then calculated the cells in r²SCAN+rVV10 at one k-point, without spin. A cell counts as relaxed if no force is over 0.15 eV/Å. A learned potential proposes how the ions follow a strain or a field, and directions in which it slides are pinned. That can leave one cell's modulus a fifth too high. The moduli are Voigt's averages, an upper bound. Neighbours are counted within 0.4 Å of the sum of their covalent radii but not across four-membered rings, and their means are over the atoms other than hydrogen. The mean bond length averages each kind of bond's median, and leaves out bonds to hydrogen. The formation energy is from the elements' crystals and molecules, whose runs had their own cutoff and k-meshes, with no correction. The electrons' responses are plain r²SCAN's. The spectrum is of independent electrons on a finer mesh, with the empty bands raised by HSE06's shift. The index is at 633 nm, from ε∞ in a finite field, with that spectrum's dispersion. A defect's absorption can pull a cell's index below √ε∞.", "check_against_measurements": {"summary": "Against measurements on deposited films, at their measured densities, this method's mean error, and its root-mean-square error in a change, were: Young's modulus 15% high and 31% (9 cases, and 4 with no value); index 31% high and 76% (10 cases, and 7 with no value); dielectric constant κ 4% low and 23% (13 cases, and 1 with no value). Over amorphous materials of all sorts, they were 1% high and 2% for 50 bond lengths, and 1% high and 13% for 53 coordination numbers. The index did no better than predicting no change. No formation energy or thermal conductivity was compared.", "properties": {"Young's modulus": {"bar": "missed, with an error in a change of 31%, against a bar of 22% and 143% for predicting no change", "least_change_taken_as_resolved": "37%"}, "dielectric constant κ": {"bar": "missed, with an error in a change of 23%, against a bar of 15% and 40% for predicting no change", "least_change_taken_as_resolved": "27%"}, "mean bond length": {"bar": "missed, with an error in a change of 2.7% among films, against a bar of 2% and 22% for predicting no change", "least_change_taken_as_resolved": "4%"}, "mean coordination number": {"bar": "missed, with an error in a change of 13% (15% among films), against a bar of 10% and 69% for predicting no change", "least_change_taken_as_resolved": "17%"}}, "failed": {"refractive index": "an error in a change of 76%, against a bar of 3.5% and 18% for predicting no change"}}, "atoms_in_the_cell": {"C": 63, "H": 36, "O": 6, "Si": 19}, "density_g_per_cm3": 2.197, "youngs_modulus_gpa": 163.743, "mean_coordination": 3.489, "mean_bond_length_angstrom": 1.67, "formation_energy_ev_per_atom": -0.014, "pressure_gpa": 3.221, "bulk_modulus_gpa": 105.926, "shear_modulus_gpa": 65.9, "failures": [], "structure_from_the_learned_potential": {"cubic_cell_side_angstrom": 10.245, "positions_angstrom": {"C": [[3.3, 7.718, 7.08], [1.738, 8.23, 4.947], [0.631, 0.325, 7.066], [5.922, 5.802, 6.724], [9.666, 6.895, 4.091], [2.23, 1.719, 5.985], [6.246, 5.549, 9.69], [10.208, 8.122, 3.325], [6.15, 4.473, 3.29], [8.696, 7.342, 5.188], [8.541, 0.057, 6.459], [3.774, 8.665, 6.162], [6.989, 3.214, 3.019], [7.163, 2.431, 9.643], [3.532, 4.657, 8.336], [2.906, 8.928, 5.134], [0.803, 1.381, 5.969], [1.729, 10.003, 3.385], [3.814, 2.762, 0.769], [5.933, 2.98, 9.972], [4.858, 2.067, 10.243], [2.113, 9.751, 1.945], [6.134, 4.633, 5.805], [0.583, 6.127, 4.856], [8.925, 5.873, 3.156], [0.081, 3.275, 7.519], [6.605, 6.927, 6.394], [2.949, 0.411, 1.143], [3.115, 0.909, 5.399], [4.044, 7.633, 8.341], [4.272, 5.588, 4.489], [2.654, 1.905, 1.194], [6.217, 9.494, 6.617], [9.597, 4.016, 4.783], [1.253, 8.527, 9.679], [5.197, 1.814, 6.229], [8.465, 8.955, 9.812], [6.556, 1.683, 6.445], [3.794, 10.037, 0.238], [4.859, 9.655, 6.29], [6.847, 8.217, 7.176], [4.898, 0.673, 9.978], [4.419, 0.716, 5.993], [7.069, 0.376, 6.523], [0.996, 8.781, 3.879], [6.145, 0.179, 9.512], [8.979, 2.836, 5.463], [2.198, 6.872, 6.81], [9.468, 0.827, 7.373], [10.14, 1.036, 0.316], [1.458, 7.061, 5.634], [9.325, 4.379, 3.323], [8.395, 3.466, 2.431], [5.624, 4.335, 10.081], [0.112, 4.866, 5.501], [0.335, 4.677, 6.967], [7.451, 6.794, 5.208], [7.246, 1.084, 9.437], [2.953, 10.144, 4.294], [9.746, 8.47, 1.965], [3.729, 6.425, 0.642], [5.503, 4.757, 4.598], [9.888, 2.219, 6.555]], "H": [[7.263, 5.583, 9.3], [7.037, 2.609, 3.921], [9.611, 3.343, 8.334], [0.05, 4.353, 2.835], [4.355, 3.094, 1.674], [1.085, 0.617, 3.452], [7.818, 3.952, 7.617], [6.441, 2.592, 2.308], [8.874, 0.218, 5.422], [2.384, 6.886, 3.021], [5.284, 8.746, 3.02], [2.601, 8.768, 1.938], [8.72, 2.071, 4.732], [3.848, 3.732, 7.846], [2.677, 2.56, 3.902], [1.004, 2.924, 7.958], [9.656, 7.525, 1.425], [4.756, 2.788, 6.088], [4.775, 8.433, 8.244], [8.037, 3.063, 9.566], [0.753, 9.538, 6.73], [8.234, 4.06, 1.52], [9.83, 5.355, 7.415], [2.594, 2.324, 6.805], [0.48, 0.976, 5.019], [1.241, 5.808, 4.04], [9.673, 7.949, 7.71], [1.395, 9.213, 8.835], [1.35, 0.511, 7.858], [4.285, 6.196, 3.585], [5.438, 4.627, 2.476], [4.13, 6.239, 5.34], [9.154, 6.08, 2.116], [3.401, 4.93, 4.419], [2.062, 2.002, 8.958], [3.862, 10.2, 3.685]], "O": [[8.293, 0.572, 2.247], [0.444, 2.223, 2.759], [1.069, 6.092, 1.058], [2.34, 4.399, 2.431], [9.531, 6.187, 9.586], [0.662, 3.733, 0.061]], "Si": [[8.609, 8.459, 6.618], [6.376, 7.995, 2.363], [3.166, 8.088, 9.944], [5.606, 7.031, 0.429], [1.863, 5.405, 7.871], [9.803, 7.794, 9.339], [8.157, 9.28, 1.556], [7.387, 3.348, 6.35], [4.913, 5.93, 8.216], [2.461, 5.964, 1.904], [6.694, 8.638, 9.202], [1.282, 2.185, 10.192], [7.133, 6.116, 3.515], [9.309, 1.841, 1.897], [8.936, 0.487, 9.203], [0.632, 9.56, 0.892], [0.713, 5.345, 9.894], [3.821, 4.544, 10.18], [1.986, 2.8, 2.665]]}}, "structure_relaxed_by_dft": {"cubic_cell_side_angstrom": 10.245, "positions_angstrom": {"C": [[3.295, 7.744, 7.074], [1.735, 8.227, 4.936], [0.652, 0.327, 7.061], [5.909, 5.799, 6.736], [9.663, 6.883, 4.092], [2.246, 1.706, 6.007], [6.223, 5.568, 9.709], [10.203, 8.114, 3.307], [6.14, 4.493, 3.292], [8.695, 7.343, 5.18], [8.557, 0.046, 6.446], [3.787, 8.651, 6.132], [6.986, 3.237, 2.998], [7.174, 2.423, 9.684], [3.546, 4.669, 8.314], [2.907, 8.916, 5.107], [0.814, 1.383, 5.96], [1.709, 10.001, 3.378], [3.812, 2.751, 0.794], [5.933, 2.985, 9.998], [4.858, 2.049, 0.012], [2.099, 9.734, 1.944], [6.125, 4.616, 5.829], [0.579, 6.122, 4.851], [8.924, 5.876, 3.155], [0.086, 3.264, 7.526], [6.59, 6.923, 6.387], [2.946, 0.393, 1.157], [3.119, 0.903, 5.394], [4.039, 7.67, 8.332], [4.289, 5.603, 4.488], [2.657, 1.89, 1.222], [6.231, 9.477, 6.603], [9.604, 4.0, 4.772], [1.247, 8.531, 9.667], [5.207, 1.795, 6.225], [8.468, 8.939, 9.792], [6.564, 1.671, 6.458], [3.786, 10.027, 0.248], [4.877, 9.636, 6.259], [6.839, 8.198, 7.198], [4.9, 0.669, 9.998], [4.432, 0.698, 5.968], [7.083, 0.361, 6.52], [0.981, 8.774, 3.866], [6.157, 0.154, 9.554], [8.976, 2.827, 5.467], [2.182, 6.896, 6.82], [9.481, 0.819, 7.362], [10.145, 1.039, 0.303], [1.446, 7.068, 5.642], [9.319, 4.381, 3.314], [8.389, 3.489, 2.406], [5.641, 4.322, 10.188], [0.132, 4.848, 5.486], [0.374, 4.657, 6.955], [7.44, 6.806, 5.198], [7.246, 1.079, 9.473], [2.943, 10.15, 4.282], [9.709, 8.478, 1.961], [3.731, 6.442, 0.647], [5.514, 4.754, 4.616], [9.889, 2.21, 6.561]], "H": [[7.242, 5.61, 9.313], [7.044, 2.615, 3.894], [9.579, 3.35, 8.31], [0.046, 4.376, 2.824], [4.346, 3.125, 1.691], [1.06, 0.611, 3.431], [7.809, 3.909, 7.661], [6.419, 2.635, 2.279], [8.876, 0.213, 5.403], [2.417, 6.855, 3.054], [5.248, 8.755, 3.068], [2.574, 8.742, 1.957], [8.723, 2.051, 4.738], [3.896, 3.763, 7.806], [2.621, 2.59, 3.968], [0.987, 2.883, 7.995], [9.614, 7.539, 1.405], [4.759, 2.771, 6.088], [4.752, 8.488, 8.243], [8.055, 3.06, 9.628], [0.79, 9.531, 6.748], [8.229, 4.089, 1.495], [9.87, 5.341, 7.399], [2.605, 2.277, 6.862], [0.504, 0.985, 5.002], [1.257, 5.824, 4.036], [9.704, 7.923, 7.682], [1.375, 9.22, 8.82], [1.365, 0.542, 7.859], [4.368, 6.316, 3.659], [5.418, 4.632, 2.481], [4.05, 6.167, 5.38], [9.167, 6.09, 2.116], [3.456, 4.929, 4.261], [2.089, 1.988, 8.969], [3.851, 10.221, 3.663]], "O": [[8.289, 0.587, 2.223], [0.42, 2.225, 2.75], [1.074, 6.103, 1.058], [2.3, 4.391, 2.424], [9.566, 6.172, 9.544], [0.66, 3.733, 0.056]], "Si": [[8.602, 8.443, 6.614], [6.347, 8.038, 2.366], [3.157, 8.105, 9.946], [5.62, 7.03, 0.444], [1.894, 5.397, 7.851], [9.804, 7.788, 9.341], [8.121, 9.304, 1.531], [7.391, 3.338, 6.367], [4.924, 5.956, 8.242], [2.473, 5.961, 1.909], [6.676, 8.646, 9.196], [1.299, 2.182, 10.198], [7.123, 6.157, 3.486], [9.295, 1.862, 1.86], [8.928, 0.486, 9.199], [0.611, 9.565, 0.883], [0.743, 5.339, 9.899], [3.854, 4.506, 10.161], [1.975, 2.789, 2.687]]}}, "run_times": ["melt and quenches on learned NEPs in LAMMPS, and an anneal on PET-MAD-S 1.6, 6 runs (123 to 126 atoms): 6,623 to 7,462 s each on 4 vCPUs (AMD EPYC).", "r²SCAN+rVV10 relaxation in VASP, 6 runs (123 to 126 atoms): 415 to 905 s each on 16 vCPUs (AMD EPYC, Intel Xeon).", "a step, with no result, 4 runs: 58 to 7,009 s each on 16 vCPUs (AMD EPYC, Intel Xeon).", "r²SCAN+rVV10 elastic constants in VASP, 6 runs (123 to 126 atoms): 597 to 1,417 s each on 16 vCPUs (AMD EPYC, Intel Xeon).", "HSE06 levels in VASP, 4 runs (123 to 126 atoms): 83 to 623 s each on 16 vCPUs (AMD EPYC, Intel Xeon).", "r²SCAN optical spectrum in VASP, 4 runs (123 to 126 atoms): 438 to 669 s each on 16 vCPUs (AMD EPYC, Intel Xeon)."]}